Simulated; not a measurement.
{"formula": "BaBr2", "space_group": "P-62m", "property": "large polarons", "method": {"name": "r²SCAN+rVV10, by Fröhlich's model and Feynman's solution of it, from the band masses, the Born charges and the vibrations at Γ, with the response to a field in r²SCAN", "program": "dft", "known_error": "In our tests on six simple semiconductors and halides, the electrons' coupling lay within 20% of the value that follows from measurements in five (listed by Devreese, arXiv:cond-mat/0004497) and was half of it in CuCl (whose measured phonon we took from memory), and holes, edges of d or f bands and compounds of Pb, Bi or Po weren't tested."}, "notes": ["Spin–orbit coupling is left out. Where an edge is made of the levels of Br, other than s levels, it can change that carrier's mass severalfold, and the other values change with the mass.", "Masses are in electron masses, at the polar phonons' energy from each band edge, and α is the Fröhlich coupling. The model leaves out short-range forces, which can trap a carrier whatever its α.", "The remaining notes are on the crystal's structure and ground state.", "The gap of a halide in r²SCAN+rVV10 is typically 25 to 35% too narrow, by our tests."], "structure": {"cell": {"a": 8.482, "c": 4.826}, "sites": [["Ba", "1a", 0, 0, 0], ["Ba", "2d", "1/3", "2/3", 0.5], ["Br", "3f", 0.4093, 0, 0], ["Br", "3g", 0.7435, 0, 0.5]], "relaxed_in": "r²SCAN+rVV10", "starting_structure": "a calculated one from the Materials Cloud three-dimensional crystals database, as copied in the data set Massive Atomic Diversity"}, "values": {"electron_frohlich_coupling": 4.05, "electron_polaron_binding_meV": 71, "electron_polaron_mass_m_e": 1.5, "hole_frohlich_coupling": 8.84, "hole_polaron_binding_meV": null, "hole_polaron_mass_m_e": null, "mean_longitudinal_polar_phonon_meV": 16}, "ground_state": {"method": "r²SCAN+rVV10", "program": "dft", "energy_above_hull_meV_per_atom": 0, "magnetic_order": "none"}, "notes_on_the_results": {"notes": ["ε∞ is 3.51 and ε₀ is 10.2, and 1/ε∞ − 1/ε₀, as a mean over directions, is 0.186. The longitudinal polar modes that screen most lie between 9 and 20 meV.", "Electrons, at Γ: the conductivity mass is 0.56, and α uses ⟨√m⟩² = 0.56. Summed over the polar modes, α is 4.05, and with a mean phonon of 17 meV the length √(ħ/2mω) is 20.3 Å. The polaron is bound by 70.9 meV, and its mass is 1.5.", "Holes, at Γ: the conductivity mass is 1.9, and α uses ⟨√m⟩² = 2.6, over 3 bands. Summed over the polar modes, α is 8.84, and with a mean phonon of 16 meV the length √(ħ/2mω) is 9.4 Å. The polaron is bound by 184 meV, and its mass is 320. With the band's anisotropy, the coupling adds to the polaron's mass, to first order, as α = 12.35 would in a round band. The bands' mixing, which is left out, would make the polaron heavier. By direction and band, the masses run from about 0.41 to 25 or more, so one mass stands for them only roughly. The polaron's binding and mass count as no value, since so strongly coupled a carrier may well trap itself and hop, which a large polaron's model doesn't describe. Another valley at L, 0.06 eV further from the gap, is left out.", "Each band within 0.12 eV of an edge is calculated out to 0.4 Å⁻¹ from it, and interpolated smoothly between the calculated directions. The conductivity mass is from the carriers' mean squared speed in those bands, by Boltzmann's weights. Their kT is set to two fifths of the phonons' energy, so that a parabolic band's current would be carried at that energy.", "For the coupling and the range of masses, a band is taken as a parabola in each direction, which understates α and the polaron's mass where it flattens further out. Where it doesn't reach the phonons' energy, the parabola is fitted where it comes nearest to that, and is rough. In the coupling, a split-off band counts by its Boltzmann factor at 300 K, or is left out if it's over 0.04 eV away and flat in some direction. A polaron's mass is the conductivity mass times the factor that Feynman's whole solution gives for the ellipsoid that best fits its band."]}, "run_times": {"this_property": ["r²SCAN+rVV10 finite-difference Γ-point phonons with their ground state (9 atoms, 45 k-points): 42 s on 16 vCPUs (Intel Xeon).", "r²SCAN DFPT permittivity and Born charges with their ground state (9 atoms, 45 k-points, further k-points of its own for the field's response): 28 s on 4 vCPUs (AMD EPYC).", "r²SCAN+rVV10 single point with band energies, 4 runs (9 atoms, 45 k-points): from 7 s (bands at 6 k-points) to 20 s (bands at 42 k-points) on 4 vCPUs (AMD EPYC), summing to 43 s.", "Together these used 16 vCPU-minutes."]}}